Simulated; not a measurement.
{"formula": "ZnCN2", "space_group": "R-3m", "property": "band gap", "method": {"name": "HSE06, without phonons or spin–orbit coupling, but for the values that name the coupling", "program": "dft", "known_error": "In our tests on 150 semiconductors to which it gave 1 to 4 eV, HSE06 missed the measured gap by 0.3 eV on average, and was up to about 1 eV too narrow in ionic ones."}, "notes": ["HSE06's band edges were sought on its k-mesh, at points where the ground state's bands lie at or near their edges, and where its own levels pointed to a narrower gap. So a place that symmetry doesn't fix is usually taken from those bands, and is only rough.", "Coordinates of k are in the reciprocal axes of the conventional cell."], "structure": {"cell": {"a": 3.238, "c": 14.001}, "sites": [["Zn", "3a", 0, 0, 0], ["C", "3b", 0, 0, 0.5], ["N", "6c", 0, 0, 0.4125]], "relaxed_in": "r²SCAN", "starting_structure": "a calculated one from the Open Quantum Materials Database"}, "values": {"band_gap_eV": 3.43, "gap_type": "indirect", "valence_top_at": "near k = (0, 0.19, 0.67)", "conduction_bottom_at": "zone-boundary point k = (0.5, 0, 0.5)", "least_direct_gap_eV": 4.76, "least_direct_gap_at": "Γ", "band_gap_with_spin_orbit_eV": 3.43}, "measured": ["Measured on ZnCN2 (I-42d): band gap 4.32 eV (indirect gap)."], "ground_state": {"method": "r²SCAN", "program": "dft", "energy_above_hull_meV_per_atom": 52, "band_gap_eV": 2.53, "magnetic_order": "none"}, "notes_on_the_results": {"notes": ["Spin–orbit coupling doesn't change the gap in r²SCAN on this structure, and so is taken not to change HSE06's.", "The remaining notes are on the crystal's structure and ground state.", "The crystal lies 52 meV per atom above another structure of this formula, a measured one (COD 2011885) in space group I-42d."]}, "run_times": {"this_property": ["HSE06 single point with band energies (4 atoms, 196 k-points, bands at 4 k-points): 8 s on 16 vCPUs (AMD EPYC).", "r²SCAN+SOC single point with band energies (4 atoms, 196 k-points, with a search for the band edges over many further k-points): 9 s on 4 vCPUs (AMD EPYC).", "Together these used 2.7 vCPU-minutes.", "Of these, the runs added for a study of the band edges with spin–orbit coupling (methods run: r²SCAN+SOC) used 36 vCPU-seconds.", "A calculation may also rest on runs that weren't added for it."]}}